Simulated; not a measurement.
{"formula": "Rb2CuVS4", "space_group": "Fddd", "property": "relaxed structure and ground state", "method": {"name": "AM05", "program": "VASP 6.6.1", "in_general": "The crystal is relaxed with density functional theory in VASP, a plane-wave PAW code, using AM05, a GGA functional, with spin. DFT starts from a learned potential's guess (PET-MAD or PET-OMat) where that lies near the starting structure, and from the starting structure too where the guess goes far. A few collinear magnetic orders are tried wherever a moment survives, and the relaxation keeps the starting symmetry unless such an order lowers it. All this is at 0 K, for perfectly ordered crystals, without zero-point energy, spin–orbit coupling, a Hubbard U or long-range dispersion forces. VASP gives the energies, forces and stresses, and our own optimiser moves the atoms and the cell, with the stress corrected for the finite cutoff."}, "values": {"volume_Å3_per_atom": 27.07, "density_g_per_cm3": 3.17, "band_gap_eV": 1.26, "least_direct_gap_eV": 1.56, "magnetic_order": "none"}, "structure": {"origin_choice": 2, "cell": {"a": 5.378, "b": 13.533, "c": 23.808}, "sites": [["Rb", "16g", 0.125, 0.125, 0.4476], ["Cu", "8a", 0.125, 0.125, 0.125], ["V", "8b", 0.125, 0.125, 0.625], ["S", "32h", 0.1077, 0.2824, 0.9271]], "relaxed_in": "AM05", "starting_structure": "a measured one from the Crystallography Open Database", "before_relaxation": {"space_group": "Fddd", "origin_choice": 2, "cell": {"a": 5.448, "b": 13.31, "c": 23.431}, "sites": [["Rb", "16g", 0.125, 0.125, 0.4469], ["Cu", "8a", 0.125, 0.125, 0.125], ["V", "8b", 0.125, 0.125, 0.625], ["S", "32h", 0.105, 0.2802, 0.9284]]}}, "measured": ["Measured at 293 K: a = 5.448 Å, b = 13.310 Å and c = 23.431 Å (Rumpf et al., European Journal of Solid State and Inorganic Chemistry 34, 1187, 1997; COD 4030899). The relaxed volume is 2.0% larger. In the measured cell, the relaxed fractional coordinates put every atom within 0.05 Å of its measured place."], "notes_on_the_results": {"notes": ["Relaxed Rb₂CuVS₄: space group Fddd, 16 atoms in the primitive cell, 27.07 Å³ per atom, 3.17 g/cm³", "Neighbours: Rb has 8 S at 3.39 to 3.65 Å. Cu has 4 S at 2.27 Å and 2 V at 2.69 Å [CuS₄ tetrahedron, angles 102 to 114°]. V has 4 S at 2.16 Å and 2 Cu at 2.69 Å [VS₄ tetrahedron]. S has 1 V at 2.16 Å, 1 Cu at 2.27 Å (V–S–Cu 75°) and 4 Rb at 3.39 to 3.65 Å.", "Elemental S couldn't be calculated in AM05, so there is no formation energy.", "Magnetism: no moments survive from a start with parallel spins.", "Band gap (AM05): 1.26 eV, indirect, from a point near k = (0.5, 0, 0) to Γ. The least direct gap is 1.56 eV, at a point near k = (0.44, 0, 0). Here k is in the reciprocal axes of the conventional cell."]}, "run_times": {"this_calculation": ["VASP, AM05 single point, 2 runs (16 atoms): 62 s (15 k-points, spin-polarised, light settings) and 2.3 min (81 k-points) on 32 vCPUs.", "The learned potential PET-OMat, finite-difference Hessian to precondition DFT's relaxation (16 atoms): 11 s on 4 vCPUs (AMD EPYC).", "VASP, AM05 relaxation (16 atoms, 15 k-points, 3 steps): 2.1 min on 32 vCPUs (AMD EPYC).", "VASP, AM05 single point with band energies (16 atoms, 20 k-points, bands at 86 k-points): 4.6 min on 32 vCPUs (AMD EPYC).", "Together these used 5.4 vCPU-hours."]}}